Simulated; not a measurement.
{"formula": "Rh2S3", "space_group": "Pbcn", "property": "band gap", "method": {"name": "HSE06, without phonons or spin–orbit coupling, but for the values that name the coupling", "program": "dft", "known_error": "In our tests on 13 compounds of Ru, Rh or Os without moments, to which it gave under 2.3 eV, HSE06's gap was always wider than the measured one, by 0.35 eV on average."}, "structure": {"cell": {"a": 8.513, "b": 6.005, "c": 6.163}, "sites": [["Rh", "8d", 0.1064, 0.2487, 0.0327], ["S", "4c", 0, 0.548, 0.25], ["S", "8d", 0.1515, 0.1092, 0.3935]], "relaxed_in": "r²SCAN", "starting_structure": "a measured one from the Crystallography Open Database"}, "values": {"band_gap_eV": 1.15, "gap_type": "direct", "valence_top_at": "Γ", "conduction_bottom_at": "Γ", "least_direct_gap_eV": 1.15, "band_gap_with_spin_orbit_eV": 1.14}, "measured": ["Measured: band gap 0.8 eV (300 K, thermal activation).", "Measured: band gap 0.8 eV (orthorhombic, thermal gap)."], "ground_state": {"method": "r²SCAN", "program": "dft", "energy_above_hull_meV_per_atom": 0, "band_gap_eV": 0.46, "magnetic_order": "none"}, "notes_on_the_results": {"notes": ["The gap with spin–orbit coupling is HSE06's, less the 0.01 eV that the coupling takes from the gap in r²SCAN on this structure."]}, "run_times": {"this_property": ["HSE06 single point with band energies (20 atoms, 64 k-points, bands at 1 k-point): 4.1 min on 16 vCPUs (Intel Xeon).", "r²SCAN+SOC single point with band energies (20 atoms, 72 k-points, with a search for the band edges over many further k-points): 6.2 min on 16 vCPUs (AMD EPYC).", "Together these used 2.8 vCPU-hours.", "Of these, the runs added for a study of the band edges with spin–orbit coupling (methods run: r²SCAN+SOC) used 1.7 vCPU-hours.", "A calculation may also rest on runs that weren't added for it."]}}